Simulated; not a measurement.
{"formula": "Li2CaMoF8", "space_group": "I-4", "property": "relaxed structure and formation energy", "method": {"name": "r²SCAN+U (U = 2.7 eV on Mo)", "program": "dft", "known_error": "On oxides and halides with a U in our tests, it missed measured formation enthalpies by 0.03 eV per atom and volumes by 1% on average. Its competing phases and elements may have used any of our builds. Put on one zero, their energies agreed within 0.13 meV per atom in nine of ten, but about one magnetic run in fifty ended in another state."}, "notes": ["A learned potential took the relaxation's first steps, and DFT finished it. No distortion of lower symmetry was looked for, except any that an order of spins or orbitals brings, so the crystal may be unstable against one.", "The hull is built from a list of measured and predicted phases of these elements, in the same method. Most of those were relaxed by a learned potential and then loosely by DFT, which in a few left the potential's cell as it was.", "The energies of the metals with a U, and of O₂, F₂ and Cl₂, each have a shift that is fitted to measured formation enthalpies.", "In our tests on fluorides of Cr and Co, the method favoured the metal's higher valence by about 0.2 eV per metal atom, which bears on the energy above the hull.", "A label such as Li1 counts that element's sites, in the structure's order.", "The formation energy is relative to bcc Li, fcc Ca, Mo's fitted energy and F₂'s fitted energy.", "Our list of phases has no other structure of this formula, so none was compared.", "The gap in r²SCAN+U may be too narrow, but a U on Mo or W can also open a gap in a crystal that is really a metal.", "r²SCAN+U can choose the wrong magnetic order, or give one to a crystal that really has none."], "caution": "Some of these results are doubtful; see the notes after them.", "values": {"formation_energy_eV_per_atom": -3.267, "energy_above_hull_meV_per_atom": 31, "band_gap_eV": 3.56, "gap_is_direct": false, "least_direct_gap_eV": 3.69, "density_g_per_cm3": 3.77, "volume_Å3_per_atom": 11.07, "magnetic_order": "ferromagnetic", "kind_of_order_is_decided_in_this_method": false, "net_moment_μB_per_formula_unit": 2.0, "dimensions_of_bonding": 3, "is_polar": false, "nearest_neighbours_Å": {"Li–F": 1.93, "Mo–F": 2.06, "Ca–F": 2.3}, "neighbours": {"Li1": "4 F at 1.93 Å [LiF₄ tetrahedron]", "Li2": "8 F (4 at 1.95 and 4 at 2.65 Å)", "Ca": "8 F (4 at 2.30 and 4 at 2.31 Å) [distorted CaF₈ triangular dodecahedron]", "Mo": "8 F (4 at 2.06 and 4 at 2.11 Å) [MoF₈ triangular dodecahedron]", "F1": "2 Li at 1.93 and 2.65 Å, 1 Mo at 2.11 Å and 1 Ca at 2.30 Å", "F2": "1 Li at 1.95 Å, 1 Mo at 2.06 Å and 1 Ca at 2.31 Å"}, "shortest_distances_of_other_pairs_Å": {"Li–Ca": 3.57, "Li–Mo": 3.57, "Li–Li": 3.63, "Ca–Mo": 3.63}, "lowest_mixture_of_other_formulas": [{"formula": "Li2MoF6", "space_group": "P4_2/mnm", "share_of_atoms": 0.75, "formation_energy_eV_per_atom": -2.978, "structure_is_from": "the Materials Project"}, {"formula": "CaF2", "space_group": "Fm-3m", "share_of_atoms": 0.25, "formation_energy_eV_per_atom": -4.259, "structure_is_from": "the Materials Project"}], "energy_above_that_mixture_meV_per_atom": 31}, "structure": {"cell": {"a": 5.05, "c": 10.415}, "sites": [["Li", "2a", 0, 0, 0], ["Li", "2c", 0, 0.5, 0.25], ["Ca", "2b", 0, 0, 0.5], ["Mo", "2d", 0, 0.5, 0.75], ["F", "8g", 0.1688, 0.269, 0.8974], ["F", "8g", 0.2046, 0.777, 0.334]], "relaxed_in": "r²SCAN+U (U = 2.7 eV on Mo)", "before_relaxation": {"source": "a calculated one from the Alexandria database", "space_group": "I-4", "cell": {"a": 5.155, "c": 10.57}, "sites": [["Li", "2a", 0, 0, 0], ["Li", "2c", 0, 0.5, 0.25], ["Ca", "2b", 0, 0, 0.5], ["Mo", "2d", 0, 0.5, 0.75], ["F", "8g", 0.1695, 0.2714, 0.8982], ["F", "8g", 0.2046, 0.7767, 0.3343]]}}, "notes_on_the_results": {"notes": ["Another state ties with parallel spins, which are shown by convention.", "The lowest orders that were compared lie within 1 meV per magnetic atom of each other, so in this method the crystal would order only below about 10 K, if at all, unless other pairs of spins couple more strongly.", "Through its 4 F, Li1 shares corners with 4 Li (Li–F–Li 104°), 4 Ca and 4 Mo. Through its 8 F, Li2 shares edges with 4 Ca and 4 Mo, and corners with 4 Li. Through its 8 F, Ca shares edges with 4 Li and 4 Mo, and corners with 4 Li. Through its 8 F, Mo shares edges with 4 Li and 4 Ca, and corners with 4 Li.", "The magnetic order is undecided, since the lowest states are too close to rank with confidence.", "The gap depends on the order: in r²SCAN+U and on the same k-points, another state, with opposed spins and no net moment, has a gap that is 0.23 eV wider.", "Occupations of the d shells' natural orbitals, out of 1 for each spin, with U = 2.7 eV on Mo: Mo, majority 0.98 × 2, 0.27, 0.26 × 2 and minority 0.24, 0.23 × 2, 0.14, 0.11.", "The electrons with a U may settle in several states, and this is the lowest that a search found in this cell.", "The band gap is indirect, from Γ to the zone-boundary point k = (0.5, 0, 0.5). Both edges of the gap belong to the majority spin. The least direct gap within one spin lies at Γ. Here k is in the reciprocal axes of the conventional cell."]}, "run_times": {"relaxation_and_ground_state": ["The learned potential PET-MAD, first guess at the structure, which DFT may not use (12 atoms): 11 s on 4 vCPUs (AMD EPYC).", "r²SCAN+U single point, 9 runs: from 7 s (12 atoms, 4×4×4 k-mesh, light settings) to 57 s (12 atoms, 288 k-points, spin-polarised) on 4 vCPUs (Intel Xeon), summing to 3.0 min.", "r²SCAN+U single point, 2 runs (24 atoms, spin-polarised): 20 s (32 k-points, light settings) and 37 s (144 k-points) on 16 vCPUs (Intel Xeon).", "r²SCAN+U search for the lowest filling of the orbitals, 2 runs (12 atoms, 16 k-points, spin-polarised, light settings): 17 to 28 s each on 4 vCPUs (Intel Xeon).", "r²SCAN+U relaxation (12 atoms, 75 k-points, spin-polarised, 6 steps): 14 s on 16 vCPUs (Intel Xeon).", "r²SCAN+U single point with band energies, 2 runs (12 atoms, 288 k-points, spin-polarised): 12 s (bands at 80 k-points) and 13 s (bands at 25 k-points) on 16 vCPUs.", "Together these used 42 vCPU-minutes."]}}